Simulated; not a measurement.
{"formula": "HfNb2Mn", "space_group": "Immm", "property": "orbital make-up of the electronic states", "method": {"name": "r²SCAN, with Löwdin's projections of the states", "program": "our DFT code", "known_error": "In our tests on 61 crystals, our DFT code and VASP agreed within 0.05 eV on a centre and 1 point on a share nine times in ten, but another choice of orbitals often changes a share by 10 to 60% of itself, and typically moves a centre by 0.1 eV, or by 0.3 for an early metal's d and 0.7 for a metal's p."}, "notes": ["Our DFT code projects the states on free atoms' orbitals, made orthogonal by Löwdin's method, and our own script averages over energy, so counts and shares are approximate.", "A shell's centre is the mean energy of the middle 80% of its filled states, over all its element's atoms, and its marks are the means around their 10% and 90% points. Its count includes its share of the bonds, so a formally empty shell has one too.", "Energies are from the Fermi level, and states are counted down to −12 eV, or −17 for Hf 5d and Nb 4d. A shell may have gaps between its marks, so its centre is a mean and needn't be a level. Weight in a distant band can pull a mark far out, and the centre too.", "Densities of states are of both spins, and are converged to about 5%, except beside narrow peaks and in dips. Those at the Fermi level are averaged over about 0.1 eV, so beside a steep edge they take in its tail.", "The rest of the states lies in shells that aren't named, such as most elements' outer s, or in no orbital, as between the atoms. Most metals' empty p shells aren't projected on, so their neighbours' counts and shares take in part of that weight.", "These states are calculated without spin–orbit coupling, which would split Hf 5d."], "values": {"filled_shells": {"Hf 5d": {"electrons_per_atom": 3.0, "centre_eV": -1.91, "lower_mark_eV": -3.5, "upper_mark_eV": -0.5}, "Nb 4d": {"electrons_per_atom": 4.3, "centre_eV": -1.91, "lower_mark_eV": -3.6, "upper_mark_eV": -0.4}, "Mn 3d": {"electrons_per_atom": 6.0, "centre_eV": -1.28, "lower_mark_eV": -2.7, "upper_mark_eV": -0.4}}, "states_at_the_fermi_level_per_eV_per_atom": 0.71, "mean_states_per_eV_per_atom_in_ranges_from_the_fermi_level": {"−1.5 to 0 eV": 1.57, "−0.3 to 0 eV": 0.95, "0 to 0.3 eV": 0.58, "0 to 1.5 eV": 0.65}, "shares_at_the_fermi_level_percent": {"Nb 4d": 46, "Mn 3d": 22, "Hf 5d": 16, "the rest": 15}, "states_at_the_fermi_level_per_eV_per_atom_of_its_element": {"Hf 5d": 0.47, "Nb 4d": 0.66, "Mn 3d": 0.63}}, "structure": {"cell": {"a": 3.204, "b": 4.488, "c": 9.398}, "sites": [["Hf", "2a", 0, 0, 0], ["Nb", "4j", 0.5, 0, 0.2696], ["Mn", "2c", 0.5, 0.5, 0]], "relaxed_in": "r²SCAN", "starting_structure": "a calculated one from the Alexandria database"}, "ground_state": {"method": "r²SCAN", "program": "our DFT code", "energy_above_hull_meV_per_atom": 115, "magnetic_order": "none"}, "notes_on_the_results": {"notes": ["Within 1.5 eV of the Fermi level the density of states, per eV and atom and averaged over about 0.1 eV, is highest (2.06) at −1.45 eV. It stays above half of that from −1.78 to −0.18 eV, which reaches beyond those 1.5 eV. Within 1.5 eV of the Fermi level it is lowest (0.45) at +0.60 eV."]}, "run_times": {"this_property": ["Our DFT code, r²SCAN single point with density of states (4 atoms, 12×12×12 k-mesh, 22×22×22 k-mesh for the density of states): 23 s on 16 vCPUs (AMD EPYC)."]}}